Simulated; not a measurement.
{"formula": "CsSrPuCl6", "space_group": "P-31c", "property": "effective masses", "method": {"name": "r²SCAN+rVV10 without spin–orbit coupling or phonons, as the bare bands' conductivity masses, averaged over each edge's carriers at 300 K", "program": "The DFT code and BoltzTraP2 26.3.1"}, "notes": ["A carrier's mass is the harmonic mean over directions.", "The distance to the next band is the least at one k-point, among the states within 0.1 eV of the edge.", "The masses are averaged over magnetic domains.", "A density-of-states mass is that of one band with both spins which would hold as many carriers.", "The moments are held in their order, which a real crystal may have lost at 300 K. Another order, even of nearly the same energy, can halve or double a heavy mass.", "Values are capped at 50 mₑ. A heavier mass is only rough, and the interpolation's noise can make it far too light.", "In reality an actinide's 5f bands are much changed by spin–orbit coupling and by correlation, which are left out, so the figures for any edge that is made of them are only a rough guide.", "The remaining notes are on the crystal's structure and ground state.", "A partly filled 5f shell has several states in r²SCAN, and a calculation can end in one that is up to 0.1 eV per atom above the lowest, with another gap and another ranking of the magnetic orders.", "r²SCAN puts the filled 5f levels of plutonium too high and the empty ones too low, so the real gap may be much wider than r²SCAN's, as it was by 1.5 to 2 eV in our tests of three dioxides.", "With spin–orbit coupling a gap in r²SCAN+rVV10 is usually too narrow, so it needn't be nearer the real one than the gap without.", "r²SCAN+rVV10 can choose the wrong magnetic order, or give one to a crystal that really has none."], "caution": "Some of these results are doubtful; see the notes after them.", "values": {"electron_mass_mₑ": "over 50", "electron_masses_by_direction_mₑ": {"in the ab plane": "over 50", "along c": "over 50"}, "electron_density_of_states_mass_mₑ": 17, "effective_density_of_conduction_states_at_300_K_per_cm3": 1.7e+21, "conduction_bottom_at": "M", "distance_to_the_next_conduction_band_of_its_spin_eV": 0.0, "distance_to_the_conduction_bottom_of_the_other_spin_eV": 1.65, "hole_mass_mₑ": "over 50", "hole_masses_by_direction_mₑ": {"in the ab plane": "over 50", "along c": "over 50"}, "hole_density_of_states_mass_mₑ": 23, "effective_density_of_valence_states_at_300_K_per_cm3": 2.8e+21, "valence_top_at": "L", "distance_to_the_next_valence_band_of_its_spin_eV": 0.0, "distance_to_the_valence_top_of_the_other_spin_eV": 2.65}, "structure": {"cell": {"a": 7.478, "c": 13.837}, "sites": [["Cs", "2b", 0, 0, 0], ["Sr", "2c", "1/3", "2/3", 0.25], ["Pu", "2d", "2/3", "1/3", 0.25], ["Cl", "12i", 0.0154, 0.3891, 0.6376]], "relaxed_in": "r²SCAN+rVV10", "starting_structure": "a calculated one from the Alexandria database"}, "ground_state": {"method": "r²SCAN+rVV10", "program": "dft", "energy_above_hull_meV_per_atom": 67, "magnetic_order": "ferromagnetic", "kind_of_order_is_decided_in_this_method": false}, "notes_on_the_results": {"notes": ["Electrons, whose edge lies at M: 96 mₑ in the ab plane and 1500 along c, with a harmonic mean of 140. Their density-of-states mass, that of one band with both spins which would hold as many carriers as all their valleys do, is 16.6 mₑ. At the edge's own wavevector, the next band of its spin lies 0.01 eV higher. Among the states within 0.1 eV of the edge, that vertical distance falls to zero. The other spin's edge lies about 1.65 eV higher.", "The valence band comes within 0.02 eV of its top at M too.", "Holes, whose edge lies at L: 11000 mₑ in the ab plane and 14000 along c, with a harmonic mean of 12000. Their band comes within 0.02 eV of that edge at M, where the gap counts as direct. Their density-of-states mass, that of one band with both spins which would hold as many carriers as all their valleys do, is 23.1 mₑ. Two bands of one spin meet at the edge, to within 5 meV. The other spin's edge lies about 2.65 eV lower.", "The gap of these bands, 1.13 eV, is well under HSE06's, 3.72, so their edges may be other states than the real ones, or have other shapes.", "The interpolation failed our checks on a uniform k-mesh of 96 points, so these masses are from one of 216, with any finer points near the band edges.", "The remaining notes are on the crystal's structure and ground state.", "The ground state's moments on plutonium are the spins alone, without the orbital moments that spin–orbit coupling brings. The real moments on plutonium, and their order, may be quite different, or they may vanish.", "The magnetic order is undecided, since the lowest states are too close to rank with confidence. The spins lie 7.5 Å or more apart and hardly couple, so they would be paramagnetic at all but the lowest temperatures.", "A distortion to a lower symmetry strains the crystal by up to 0.5% and shifts atoms by up to 0.05 Å, which is averaged out in the structure that is given."], "on_the_method": {"known_error": "We have no test on magnets or on bands as narrow as its electrons' and holes', whose masses depend strongly on the functional, and whose real carriers often hop as small polarons."}}, "run_times": {"this_property": ["r²SCAN+rVV10 single point with band energies, 8 runs (18 atoms, 60 k-points, spin-polarised): from 1.8 min (bands at 32 k-points) to 4.7 min (bands at 320 k-points) on 16 vCPUs, summing to 24 min.", "BoltzTraP2, band interpolation and Boltzmann transport, 2 runs (18 atoms, 10 bands): 3 s (32 irreducible k-points) and 3 s (65 irreducible k-points) on 4 vCPUs (Intel Xeon).", "Together these used 6.5 vCPU-hours."]}}